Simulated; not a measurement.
{"formula": "Nb3W2Mo", "space_group": "Cmmm", "property": "relaxed structure and formation energy", "method": {"name": "r²SCAN", "program": "dft", "known_error": "On alloys and other crystals with few anions or none in our tests, it missed measured formation enthalpies by 0.05 eV per atom and volumes by 1.5% on average. Its competing phases and elements may have used any of our builds. Put on one zero, their energies agreed within 0.13 meV per atom in nine of ten, but about one magnetic run in fifty ended in another state."}, "notes": ["A learned potential took the relaxation's first steps, and DFT finished it. No distortion of lower symmetry was looked for, except any that an order of spins or orbitals brings, so the crystal may be unstable against one.", "The values with spin–orbit coupling rest on a further run, with no atom moved. All the others leave it out.", "The hull is built from a list of measured and predicted phases of these elements, in the same method. Most of those were relaxed by a learned potential and then loosely by DFT, which in a few left the potential's cell as it was.", "In our tests the cohesive energies of 22 transition metals missed by 0.4 eV per atom on average, and a compound carries its elements' errors in proportion.", "The states at the Fermi level are averaged over about 0.1 eV.", "A label such as Nb1 counts that element's sites, in the structure's order.", "The formation energy is relative to bcc Nb, bcc W and bcc Mo.", "Our list of phases has no other structure of this formula, so none was compared."], "structure": {"cell": {"a": 4.558, "b": 13.673, "c": 6.453}, "sites": [["Nb", "4k", 0, 0, 0.2503], ["Nb", "8n", 0, 0.333, 0.2509], ["W", "2b", 0.5, 0, 0], ["W", "2c", 0.5, 0, 0.5], ["W", "4i", 0, 0.1668, 0], ["Mo", "4j", 0, 0.1661, 0.5]], "relaxed_in": "r²SCAN", "before_relaxation": {"source": "a calculated one from the Alexandria database", "space_group": "Cmmm", "cell": {"a": 4.579, "b": 13.753, "c": 6.475}, "sites": [["Nb", "4k", 0, 0, 0.2504], ["Nb", "8n", 0, 0.3331, 0.2509], ["W", "2b", 0.5, 0, 0], ["W", "2c", 0.5, 0, 0.5], ["W", "4i", 0, 0.1668, 0], ["Mo", "4j", 0, 0.1662, 0.5]]}}, "values": {"formation_energy_eV_per_atom": -0.066, "energy_above_hull_meV_per_atom": 17, "cohesive_energy_eV_per_atom": 6.88, "band_gap_eV": 0.0, "states_at_fermi_level_per_eV_per_atom": 0.55, "unenhanced_sommerfeld_coefficient_mJ_per_K2_per_mol_of_atoms": 1.3, "density_g_per_cm3": 12.26, "volume_Å3_per_atom": 16.76, "magnetic_order": "none", "formation_energy_with_spin_orbit_eV_per_atom": -0.058, "band_gap_with_spin_orbit_eV": 0.0, "states_at_fermi_level_with_spin_orbit_per_eV_per_atom": 0.55, "dimensions_of_bonding": 3, "is_polar": false, "nearest_neighbours_Å": {"Nb–Mo": 2.78, "Nb–W": 2.79}, "neighbours": {"Nb1": "2 Mo at 2.78 Å, 6 W (4 at 2.79 and 2 at 2.80 Å) and 6 Nb (1 at 3.22 and 5 at 3.23 Å)", "Nb2": "3 Mo at 2.79 Å, 5 W (2 at 2.79 and 3 at 2.80 Å) and 6 Nb (3 at 3.22, 2 at 3.23 and 1 at 3.24 Å)", "W1": "8 Nb (4 at 2.79 and 4 at 2.80 Å) and 6 W (4 at 3.22 and 2 at 3.23 Å)", "W2": "8 Nb at 2.79 Å, 4 Mo at 3.22 Å and 2 W at 3.23 Å", "W3": "8 Nb (2 at 2.79 and 6 at 2.80 Å), 4 W at 3.22 Å and 2 Mo at 3.23 Å", "Mo": "8 Nb (2 at 2.78 and 6 at 2.79 Å), 4 W (2 at 3.22 and 2 at 3.23 Å) and 2 Mo at 3.23 Å"}, "lowest_mixture_of_other_formulas": [{"formula": "NbW", "space_group": "Fd-3m", "share_of_atoms": 0.606, "formation_energy_eV_per_atom": -0.058, "structure_is_from": "OQMD"}, {"formula": "Nb5Mo4", "space_group": "P-3m1", "share_of_atoms": 0.273, "formation_energy_eV_per_atom": -0.125, "structure_is_by_analogy": true}, {"formula": "Nb3W2Mo3", "space_group": "Immm", "share_of_atoms": 0.121, "formation_energy_eV_per_atom": -0.117, "structure_is_by_analogy": true}], "energy_above_that_mixture_meV_per_atom": 17}, "notes_on_the_results": {"notes": ["The relaxed crystal is itself among the listed phases, one from Alexandria.", "No lower state came from starting with parallel or opposed spins."]}, "run_times": {"relaxation_and_ground_state": ["The learned potential PET-MAD, first guess at the structure, which DFT may not use (12 atoms): 11 s on 4 vCPUs (AMD EPYC).", "r²SCAN single point, 8 runs (12 atoms): from 12 s (160 k-points, light settings) to 30 s (160 k-points, spin-polarised, light settings) on 4 vCPUs (AMD EPYC), summing to 2.8 min.", "r²SCAN single point, 4 runs (24 atoms, spin-polarised, light settings): from 18 s (80 k-points) to 28 s (96 k-points) on 16 vCPUs (AMD EPYC), summing to 83 s.", "r²SCAN relaxation, 2 runs (12 atoms): 11 s (192 k-points, 5 steps) and 18 s (432 k-points, 4 steps) on 16 vCPUs (AMD EPYC).", "r²SCAN single point with band energies (12 atoms, 216 k-points, bands at 214 k-points): 13 s on 16 vCPUs (AMD EPYC).", "r²SCAN single point with density of states (12 atoms, 135 k-points, 1,080-point k-mesh for the density of states): 10 s on 16 vCPUs (AMD EPYC).", "r²SCAN+SOC single point with density of states (12 atoms, 135 k-points, 1,080-point k-mesh for the density of states): 49 s on 16 vCPUs (AMD EPYC).", "Together these used 61 vCPU-minutes."]}}